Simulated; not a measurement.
{"formula": "Sr3In2Sn3", "space_group": "Cmcm", "property": "electric field gradients and quadrupole couplings", "method": {"name": "r²SCAN", "program": "dft", "known_error": "In our tests on 74 crystals, 83 quadrupole couplings of various elements lay typically 10% from the measured ones, and within 25% four times in five, though small ones can be far off."}, "notes": ["The gradients are for atoms at rest. Vzz is the tensor's principal value of largest size. A coupling is the size of eQVzz/h, for the isotope's tabulated quadrupole moment Q (Stone, IAEA, INDC(NDS)-0833, 2021). A site's number counts its element's sites in the structure's order.", "Spin–orbit coupling is left out, which can move the gradients at and beside In and Sn. In our tests it moved some heavy elements' by next to nothing, and Bi's in Bi₂Se₃ by over half."], "caution": "Some of these results are doubtful; see the notes after them.", "structure": {"cell": {"a": 4.883, "b": 12.62, "c": 16.504}, "sites": [["Sr", "4c", 0, 0.1621, 0.25], ["Sr", "8f", 0, 0.4343, 0.1104], ["In", "8f", 0, 0.2599, 0.5985], ["Sn", "4c", 0, 0.8727, 0.25], ["Sn", "8f", 0, 0.1213, 0.0487]], "relaxed_in": "r²SCAN", "starting_structure": "a calculated one from the Alexandria database"}, "values": {"sites": {"Sr1": {"Vzz_1e21_V_per_m2": 3.48, "asymmetry": 0.79, "isotope": "87Sr", "quadrupole_coupling_size_MHz": 25.6, "highest_NQR_line_MHz": 4.05}, "Sr2": {"Vzz_1e21_V_per_m2": 3.57, "asymmetry": 0.6, "isotope": "87Sr", "quadrupole_coupling_size_MHz": 26.3, "highest_NQR_line_MHz": 4.25}, "In": {"Vzz_1e21_V_per_m2": -3.25, "asymmetry": 0.82, "Vzz_axis": "along a", "isotope": "115In", "quadrupole_coupling_size_MHz": 60.6, "highest_NQR_line_MHz": 9.53}, "Sn1": {"Vzz_1e21_V_per_m2": -22.1, "asymmetry": 0.08}, "Sn2": {"Vzz_1e21_V_per_m2": -6.07, "asymmetry": 0.52}}}, "ground_state": {"method": "r²SCAN", "program": "dft", "energy_above_hull_meV_per_atom": 56, "magnetic_order": "none"}, "notes_on_the_results": {"notes": ["By Löwdin's projections, In's p orbital along the axis of Vzz holds 0.71 electrons, and the two across it 0.68 each on average. These counts move charge from anions to cations, so they compare only between sites with like neighbours, and to about 0.03 electron. In our tests an imbalance of under 0.2 electron followed the gradient poorly.", "At Sr1, Sr2, Sn1 and Sn2, a coarser mesh of k-points may change the gradient by up to a quarter, or by 0.04 × 10²¹ V/m² where it is small.", "Where the asymmetry is near 1, Vzz's sign and axis say little."]}, "run_times": {"this_property": ["r²SCAN single point with electric field gradients, 2 runs (16 atoms): 19 s (160 k-points) and 24 s (450 k-points) on 16 vCPUs.", "r²SCAN single point (16 atoms, 160 k-points): 19 s on 16 vCPUs (AMD EPYC).", "Together these used 17 vCPU-minutes."]}}